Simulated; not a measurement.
{"formula": "Ba2Cu3ZnGe4", "space_group": "P-4m2", "property": "orbital make-up of the electronic states", "method": {"name": "r²SCAN, with Löwdin's projections of the states", "program": "our DFT code", "known_error": "In our tests on 61 crystals, our DFT code and VASP agreed within 0.05 eV on a centre and 1 point on a share nine times in ten, but another choice of orbitals often changes a share by 10 to 60% of itself, and typically moves a centre by 0.1 eV, or by 0.3 for an early metal's d and 0.7 for a metal's p."}, "notes": ["Our DFT code projects the states on free atoms' orbitals, made orthogonal by Löwdin's method, and our own script averages over energy, so counts and shares are approximate.", "A shell's centre is the mean energy of the middle 80% of its filled states, over all its element's atoms, and its marks are the means around their 10% and 90% points. Its count includes its share of the bonds, so a formally empty shell has one too.", "In our tests against measurement (in arXiv:1505.05245 and arXiv:2007.11150), r²SCAN put the d states of Zn and Cd 1.6 to 3.2 eV too high.", "Energies are from the Fermi level, and states are counted down to −12 eV, or −17 for Ba 5p, Zn 3d, Ge 4s and Ge 4p. A shell may have gaps between its marks, so its centre is a mean and needn't be a level. Weight in a distant band can pull a mark far out, and the centre too.", "Densities of states are of both spins, and are converged to about 5%, except beside narrow peaks and in dips. Those at the Fermi level are averaged over about 0.1 eV, so beside a steep edge they take in its tail.", "The rest of the states lies in shells that aren't named, such as most elements' outer s, or in no orbital, as between the atoms. Most metals' empty p shells aren't projected on, so their neighbours' counts and shares take in part of that weight.", "The empty d shell of Ba is projected on for the shares, and not for the counts.", "The d shell of Ba is wide enough to take in part of the neighbours' states, so its weight at the Fermi level can be too high.", "These states are calculated without spin–orbit coupling, which would split Ba 5p."], "structure": {"cell": {"a": 4.382, "c": 10.566}, "sites": [["Ba", "2g", 0, 0.5, 0.25], ["Cu", "1a", 0, 0, 0], ["Cu", "2g", 0, 0.5, 0.6212], ["Zn", "1b", 0.5, 0.5, 0], ["Ge", "1c", 0.5, 0.5, 0.5], ["Ge", "1d", 0, 0, 0.5], ["Ge", "2g", 0, 0.5, 0.8713]], "relaxed_in": "r²SCAN", "starting_structure": "a calculated one from the Alexandria database"}, "values": {"filled_shells": {"Ba 5p": {"electrons_per_atom": 6.0, "centre_eV": -13.08, "lower_mark_eV": -13.4, "upper_mark_eV": -11.4}, "Cu 3d": {"electrons_per_atom": 9.7, "centre_eV": -3.07, "lower_mark_eV": -3.8, "upper_mark_eV": -2.2}, "Zn 3d": {"electrons_per_atom": 10.0, "centre_eV": -7.3, "lower_mark_eV": -7.7, "upper_mark_eV": -7.0}, "Ge 4s": {"electrons_per_atom": 1.7, "centre_eV": -8.17, "lower_mark_eV": -10.2, "upper_mark_eV": -3.1}, "Ge 4p": {"electrons_per_atom": 3.5, "centre_eV": -2.43, "lower_mark_eV": -6.2, "upper_mark_eV": -0.5}}, "states_at_the_fermi_level_per_eV_per_atom": 0.4, "mean_states_per_eV_per_atom_in_ranges_from_the_fermi_level": {"−1.5 to 0 eV": 0.54, "−0.3 to 0 eV": 0.42, "0 to 0.3 eV": 0.41, "0 to 1.5 eV": 0.27}, "shares_at_the_fermi_level_percent": {"Ge 4p": 56, "Ba 5d": 19, "Cu 3d": 12, "Ge 4s": 4, "the rest": 8}, "states_at_the_fermi_level_per_eV_per_atom_of_its_element": {"Ba 5d": 0.39, "Cu 3d": 0.17, "Zn 3d": 0.017, "Ge 4s": 0.041, "Ge 4p": 0.57}}, "ground_state": {"method": "r²SCAN", "program": "our DFT code", "energy_above_hull_meV_per_atom": 71, "magnetic_order": "none"}, "notes_on_the_results": {"notes": ["Within 1.5 eV of the Fermi level the density of states, per eV and atom and averaged over about 0.1 eV, is highest (0.64) at −0.75 eV. Within 1.5 eV of the Fermi level it is lowest (0.17) at +1.20 eV."]}, "run_times": {"this_property": ["Our DFT code, r²SCAN single point with density of states, 2 runs (10 atoms, 256 k-points, 1,575-point k-mesh for the density of states): 37 to 39 s each on 16 vCPUs (AMD EPYC).", "Of these, the runs added for the analysis of the shells (methods run: r²SCAN) used 9.9 vCPU-minutes.", "Of these, the runs added for the analysis of the Fermi level (methods run: r²SCAN) used 10 vCPU-minutes.", "A calculation may also rest on runs that weren't added for it."]}}